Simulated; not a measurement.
{"formula": "CoNi4Pt", "space_group": "Imma", "property": "magnetocrystalline anisotropy and orbital moments", "method": {"name": "r²SCAN with spin–orbit coupling, by second variation with a local stand-in for r²SCAN's exchange–correlation kernel in the spins' response", "program": "dft", "known_error": "On 20 ferromagnetic metals in our tests, given their measured structures and orders, it had the measured easy direction for 15 and the anisotropy constant within a factor of two for 10, but another order can reverse its sign."}, "notes": ["Orbital moments are means over a site's atoms, within atomic spheres, in second variation, and positive where parallel to the atom's spin.", "The anisotropy field is 2K/M, the magnetic hardness is √(K/μ₀M²), and the bound on the energy product is for a coercivity as large as that field.", "With so heavy an element, second variation can be a third off a self-consistent result.", "The finest k-mesh has 10,935 points, with 85 empty bands and a smearing of 0.1 eV.", "The anisotropy is for 0 K, and includes the dipolar energy. We haven't tested the orbital moments against measurements.", "An element's sites are numbered as they come in the structure.", "The remaining notes are on the crystal's structure and ground state.", "r²SCAN puts the magnetic metals Cr, Fe and Co too low in energy beside many of their compounds, so one that has been made can seem unstable, most of all where that element is among its competing phases.", "r²SCAN can give a metal moments that are too large, or that the real one lacks, and can choose the wrong order."], "structure": {"cell": {"a": 4.083, "b": 15.916, "c": 4.244}, "sites": [["Co", "4e", 0, 0.25, 0.4284], ["Ni", "8h", 0, 0.0966, 0.458], ["Ni", "8h", 0, 0.173, 0.935], ["Pt", "4a", 0, 0, 0]], "relaxed_in": "r²SCAN", "starting_structure": "a calculated one from the Alexandria database"}, "values": {"anisotropy_constant_MJ_per_m3": 2.14, "anisotropy_energy_meV_per_magnetic_atom": 0.18, "easy_axis": "b", "hard_axis": "c", "direction_is_clear_of_the_k_point_error": true, "anisotropy_field_T": 6.1, "magnetic_hardness_parameter": 1.86, "bound_on_the_energy_product_kJ_per_m3": 155, "spin_magnetisation_T": 0.88, "orbital_moments_μB": {"spins along b": {"Co": 0.08, "Ni1": 0.032, "Ni2": 0.046, "Pt": 0.083}, "spins along a": {"Co": 0.082, "Ni1": 0.023, "Ni2": 0.039, "Pt": 0.107}}}, "ground_state": {"method": "r²SCAN", "program": "dft", "energy_above_hull_meV_per_atom": 104, "magnetic_order": "ferromagnetic"}, "notes_on_the_results": {"notes": ["Spin–orbit coupling is added to the collinear state by second variation. In r²SCAN the spin moments within atomic spheres are Co 2.06, Ni1 0.82, Ni2 0.82, Pt 0.30 μB. The magnetic atoms are taken to be those of Co, Ni1 and Ni2.", "The easiest direction is b. Spins along a cost 0.184 meV per magnetic atom more, and along c, the hardest, 0.403. The barrier between the first two is K = 2.14 MJ/m³, to within about 0.56 from the k-points and their smearing.", "In meV per magnetic atom, the energy along a less that along b is made of +0.193 from spin–orbit coupling in second variation and −0.008 from the dipolar fields of every atom's moment (without a sample's shape). Half the change in each element's spin–orbit energy is Co +0.031, Ni −0.054, Pt +0.237. That splits what two elements cause together equally between them, and would add up to the first part if second order were exact."]}, "run_times": {"this_property": ["r²SCAN single point with force-theorem magnetic anisotropy, 3 runs (12 atoms, 405 k-points, spin-polarised): from 2.1 min to 35 min (10,935-point k-mesh for the non-self-consistent bands) on 16 vCPUs (Intel Xeon), summing to 42 min.", "pymatgen, Ewald sums of magnetic dipoles: 2 s on 4 vCPUs (AMD EPYC).", "Together these used 11 vCPU-hours."]}}